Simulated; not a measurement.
{"formula": "AgPdRhF6", "space_group": "P4_2nm", "property": "electronic permittivity and Born charges", "method": {"name": "HSE06 perturbation theory, with the ions held, on the structure from r²SCAN, in its magnetic order and averaged over that order's domains", "program": "dft", "known_error": "In our tests of HSE06 on 15 magnetic insulators, beside four in which it gave no value or didn't finish, the electronic permittivity was typically 6% from the measured one, and no crystal's mean error was much over 10%, except in two compounds of Eu, whose values were 20 and 51% too high, but no tested crystal had a moment on a 4d or 5d metal."}, "notes": ["The indices and the reflectance, at normal incidence, hold well below the gap and above the vibrations, and the polarisability is by Clausius and Mossotti's relation. A single permittivity is a mean over directions, and the single index and the reflectance follow from the mean electronic permittivity. The principal indices are listed lowest first, and the birefringence is their spread.", "Tensors have x along a and y in the plane of a and b, and a Born tensor is that of the atom at its site's listed position, with a row for each direction of the field. An element's sites are numbered in the structure's order.", "The remaining notes are on the crystal's structure and ground state.", "r²SCAN can choose the wrong magnetic order, or give one to a crystal that really has none."], "caution": "Some of these results are doubtful; see the notes after them.", "structure": {"cell": {"a": 5.005, "c": 10.162}, "sites": [["Ag", "2a", 0, 0, 0], ["Pd", "2a", 0, 0, 0.3292], ["Rh", "2a", 0, 0, 0.6656], ["F", "4c", 0.1763, 0.1763, 0.5123], ["F", "4c", 0.1914, 0.1914, 0.8109], ["F", "4c", 0.2184, 0.2184, 0.1719]], "relaxed_in": "r²SCAN", "starting_structure": "a calculated one from the Alexandria database"}, "values": {"electronic_permittivity": 3.37, "refractive_index": 1.84, "principal_refractive_indices": [1.825, 1.825, 1.86], "birefringence": 0.035, "reflectance_below_the_gap": 0.087, "electronic_polarisability_Å3_per_formula_unit": 13.4, "electronic_permittivity_tensor": [[3.33, 0, 0], [0, 3.33, 0], [0, 0, 3.46]], "born_charges_e": [{"site": "Ag", "mean": 1.41, "tensor": [[1.3, -0.05, 0], [-0.05, 1.3, 0], [0, 0, 1.62]]}, {"site": "Pd", "mean": 2.65, "tensor": [[2.5, -0.28, 0], [-0.28, 2.5, 0], [0, 0, 2.94]]}, {"site": "Rh", "mean": 2.91, "tensor": [[2.78, -0.53, 0], [-0.53, 2.78, 0], [0, 0, 3.17]]}, {"site": "F1", "mean": -1.09, "tensor": [[-0.76, -0.36, 0.23], [-0.36, -0.76, 0.23], [0.16, 0.16, -1.76]]}, {"site": "F2", "mean": -1.2, "tensor": [[-1.15, -0.71, -0.5], [-0.71, -1.15, -0.5], [-0.45, -0.45, -1.3]]}, {"site": "F3", "mean": -1.19, "tensor": [[-1.38, -0.94, 0.27], [-0.94, -1.38, 0.27], [0.22, 0.22, -0.81]]}]}, "ground_state": {"method": "r²SCAN", "program": "dft", "energy_above_hull_meV_per_atom": 41, "magnetic_order": "antiferromagnetic"}, "notes_on_the_results": {"notes": ["Where the gap without exact exchange is narrow or closed, as it is here, HSE06's electronic permittivity can be far off.", "The structure's stability wasn't tested in HSE06. In r²SCAN a vibration at Γ is imaginary, at 40i cm⁻¹.", "The remaining notes are on the crystal's structure and ground state.", "Without a U, the gap in r²SCAN of a compound with moments on an open d shell can be several times too narrow."]}, "run_times": {"this_property": ["HSE06 single point (36 atoms, 24 k-points, spin-polarised): 3.5 min on 16 vCPUs (Intel Xeon).", "HSE06 DFPT permittivity and Born charges with their ground state (36 atoms, 24 k-points, further k-points of its own for the field's response, spin-polarised): 44 min on 32 vCPUs (Intel Xeon).", "Together these used 25 vCPU-hours."]}}